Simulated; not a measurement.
{"formula": "Hf3Te4S2", "space_group": "P3m1", "property": "Bader charges", "method": {"name": "r²SCAN+rVV10, with Bader's analysis of the density", "program": "our DFT code", "known_error": "In our tests on over 100 crystals, our DFT code's and VASP's mean charges of an element differed by 0.01 e in the median, and by about 0.3 e at most, in perchlorates, where our DFT code's match a calculation with all the electrons."}, "notes": ["Sites are numbered by element in the order of the structure's list, and are given only where an element's atoms differ by 0.05 e or more.", "A Bader charge is not an oxidation state: in a salt it's usually smaller, and in an alloy it also counts how the atoms share the space.", "Our own script averages the atoms' charges, and gives any maximum of the density on a bond between two like atoms of a non-metal or metalloid to those atoms.", "Electrons between the atoms, as in an electride, count as an atom's unless the density has a maximum there.", "The values leave out spin–orbit coupling."], "caution": "The crystal's structure or ground state is in some doubt; see the notes after the results.", "structure": {"cell": {"a": 3.85, "c": 19.556}, "sites": [["Hf", "1a", 0, 0, 0], ["Hf", "1a", 0, 0, 0.3198], ["Hf", "1a", 0, 0, 0.6764], ["Te", "1b", "1/3", "2/3", 0.2277], ["Te", "1b", "1/3", "2/3", 0.5818], ["Te", "1b", "1/3", "2/3", 0.9054], ["Te", "1c", "2/3", "1/3", 0.4117], ["S", "1c", "2/3", "1/3", 0.0646], ["S", "1c", "2/3", "1/3", 0.741]], "relaxed_in": "r²SCAN+rVV10", "starting_structure": "a calculated one, made by putting other elements into a structure from the Materials Project or the Crystallography Open Database and relaxing it with the learned potential PET-OMat"}, "values": {"mean_charges_e": {"Hf": 1.94, "Te": -0.86, "S": -1.18}, "charges_of_unlike_sites_e": {"Hf1": 2.03, "Hf2": 1.77, "Hf3": 2.02}, "mean_basin_volumes_Å3": {"Hf": 13.9, "Te": 37.5, "S": 29.6}}, "ground_state": {"method": "r²SCAN+rVV10", "program": "our DFT code", "energy_above_hull_meV_per_atom": 23, "magnetic_order": "none"}, "notes_on_the_results": {"notes": ["The remaining notes are on the crystal's structure and ground state.", "The crystal's relaxation moved far from the starting structure."]}, "run_times": {"this_property": ["Our DFT code, r²SCAN+rVV10 single point with Bader charges (9 atoms, 441 k-points): 26 s on 16 vCPUs (AMD EPYC)."]}}